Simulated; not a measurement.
{"formula": "K2PbO3", "space_group": "Cmc2_1", "property": "infrared spectrum", "method": {"name": "r²SCAN, from the harmonic vibrations at Γ and the Born charges", "program": "dft", "known_error": "In our tests of r²SCAN on 200 measured infrared and Raman lines of 41 crystals, half of the frequencies were within 1.6% and nine in ten within 7%, soft ones worst, but no intensity was compared with a measurement."}, "notes": ["By symmetry, the optical modes are 8A2, seen in Raman spectra alone; and 9A1 + 7B1 + 9B2, seen in both Raman and infrared spectra.", "Only a few kinds of bond are examined in naming a mode's motion, so it may also stretch others.", "The lines are at their harmonic, transverse frequencies. Stability away from Γ wasn't calculated. Intensities are areas, averaged over directions and for a mole of the formula as it's written. A relative one has the largest as 100, and is null where symmetry forbids the line. Brackets give the direction of the field that is absorbed. Only the main shares of the kinetic energy are given.", "r²SCAN can greatly overstate the polar distortion of a salt of Pb or Bi, and the frequencies and the static permittivity may then be well off.", "The values leave out spin–orbit coupling.", "The remaining notes are on the crystal's structure and ground state.", "A real form can lie above another if it is made at high pressure or temperature. DFT can also misrank two forms, as r²SCAN puts rutile above anatase, and hcp Co above bcc.", "The gap in r²SCAN is typically 20 to 30% too narrow, by our tests."], "structure": {"cell": {"a": 10.632, "b": 6.966, "c": 6.007}, "sites": [["K", "8b", 0.1627, 0.1381, 0], ["Pb", "4a", 0, 0.4007, 0.4679], ["O", "4a", 0, 0.1251, 0.3581], ["O", "8b", 0.1332, 0.4656, 0.733]], "relaxed_in": "r²SCAN", "starting_structure": "a calculated one from the Materials Project"}, "values": {"infrared_active_lines": 25, "strongest_line_cm-1": 365, "its_intensity_km_per_mol": 739, "total_intensity_km_per_mol": 2437, "highest_polar_longitudinal_frequency_cm-1": 617, "lines": [{"frequency_cm-1": 76, "symmetry": "A1 (∥ c)", "relative_intensity": 0, "raman_active": true, "kinetic_energy": "K 53%, Pb 25%, O 22%"}, {"frequency_cm-1": 79, "symmetry": "A2", "relative_intensity": null, "raman_active": true, "kinetic_energy": "Pb 67%, O 17%, K 16%"}, {"frequency_cm-1": 98, "symmetry": "A1 (∥ c)", "relative_intensity": 0, "raman_active": true, "kinetic_energy": "K 50%, Pb 47%"}, {"frequency_cm-1": 100, "symmetry": "B1 (∥ a)", "relative_intensity": 0, "raman_active": true, "kinetic_energy": "K 51%, O 49%"}, {"frequency_cm-1": 102, "symmetry": "A2", "relative_intensity": null, "raman_active": true, "kinetic_energy": "K 75%"}, {"frequency_cm-1": 107, "symmetry": "B1 (∥ a)", "relative_intensity": 0, "raman_active": true, "kinetic_energy": "K 89%"}, {"frequency_cm-1": 118, "symmetry": "B2 (∥ b)", "relative_intensity": 5, "raman_active": true, "kinetic_energy": "K 76%, Pb 18%"}, {"frequency_cm-1": 129, "symmetry": "A2", "relative_intensity": null, "raman_active": true, "kinetic_energy": "K 77%, Pb 16%"}, {"frequency_cm-1": 130, "symmetry": "A1 (∥ c)", "relative_intensity": 2, "raman_active": true, "kinetic_energy": "Pb 44%, K 40%, O 17%"}, {"frequency_cm-1": 136, "symmetry": "B2 (∥ b)", "relative_intensity": 3, "raman_active": true, "kinetic_energy": "K 76%, Pb 18%"}, {"frequency_cm-1": 138, "symmetry": "A2", "relative_intensity": null, "raman_active": true, "kinetic_energy": "K 97%"}, {"frequency_cm-1": 140, "symmetry": "B1 (∥ a)", "relative_intensity": 4, "raman_active": true, "kinetic_energy": "K 65%, O 18%, Pb 17%"}, {"frequency_cm-1": 156, "symmetry": "B2 (∥ b)", "relative_intensity": 3, "raman_active": true, "kinetic_energy": "K 83%"}, {"frequency_cm-1": 161, "symmetry": "B1 (∥ a)", "relative_intensity": 5, "raman_active": true, "kinetic_energy": "K 65%, O 32%"}, {"frequency_cm-1": 162, "symmetry": "A1 (∥ c)", "relative_intensity": 4, "raman_active": true, "kinetic_energy": "K 50%, O 50%"}, {"frequency_cm-1": 170, "symmetry": "A1 (∥ c)", "relative_intensity": 0, "raman_active": true, "kinetic_energy": "K 79%, O 18%"}, {"frequency_cm-1": 171, "symmetry": "A2", "relative_intensity": null, "raman_active": true, "kinetic_energy": "O 65%, K 33%"}, {"frequency_cm-1": 186, "symmetry": "B2 (∥ b)", "relative_intensity": 0, "raman_active": true, "kinetic_energy": "Pb 54%, K 31%, O 15%"}, {"frequency_cm-1": 226, "symmetry": "A1 (∥ c)", "relative_intensity": 48, "raman_active": true, "kinetic_energy": "O 91%"}, {"frequency_cm-1": 231, "symmetry": "A2", "relative_intensity": null, "raman_active": true, "kinetic_energy": "O 99%"}, {"frequency_cm-1": 232, "symmetry": "B1 (∥ a)", "relative_intensity": 18, "raman_active": true, "kinetic_energy": "O 93%"}, {"frequency_cm-1": 236, "symmetry": "B2 (∥ b)", "relative_intensity": 19, "raman_active": true, "kinetic_energy": "O 76%, Pb 16%"}, {"frequency_cm-1": 275, "symmetry": "B2 (∥ b)", "relative_intensity": 9, "raman_active": true, "kinetic_energy": "O 89%"}, {"frequency_cm-1": 298, "symmetry": "B1 (∥ a)", "relative_intensity": 0, "raman_active": true, "kinetic_energy": "O 98%", "motion": "stretches Pb–O"}, {"frequency_cm-1": 365, "symmetry": "A1 (∥ c)", "relative_intensity": 100, "raman_active": true, "kinetic_energy": "O 93%", "motion": "stretches Pb–O"}, {"frequency_cm-1": 369, "symmetry": "A2", "relative_intensity": null, "raman_active": true, "kinetic_energy": "O 100%", "motion": "stretches Pb–O"}, {"frequency_cm-1": 417, "symmetry": "B1 (∥ a)", "relative_intensity": 49, "raman_active": true, "kinetic_energy": "O 87%", "motion": "stretches Pb–O"}, {"frequency_cm-1": 451, "symmetry": "A2", "relative_intensity": null, "raman_active": true, "kinetic_energy": "O 97%", "motion": "stretches Pb–O"}, {"frequency_cm-1": 468, "symmetry": "B2 (∥ b)", "relative_intensity": 6, "raman_active": true, "kinetic_energy": "O 97%", "motion": "stretches Pb–O"}, {"frequency_cm-1": 492, "symmetry": "A1 (∥ c)", "relative_intensity": 0, "raman_active": true, "kinetic_energy": "O 99%", "motion": "stretches Pb–O"}, {"frequency_cm-1": 499, "symmetry": "B2 (∥ b)", "relative_intensity": 19, "raman_active": true, "kinetic_energy": "O 97%", "motion": "stretches Pb–O"}, {"frequency_cm-1": 578, "symmetry": "B2 (∥ b)", "relative_intensity": 31, "raman_active": true, "kinetic_energy": "O 96%", "motion": "stretches Pb–O"}, {"frequency_cm-1": 594, "symmetry": "A1 (∥ c)", "relative_intensity": 2, "raman_active": true, "kinetic_energy": "O 94%", "motion": "stretches Pb–O"}]}, "ground_state": {"method": "r²SCAN", "program": "dft", "energy_above_hull_meV_per_atom": 29, "magnetic_order": "none"}, "notes_on_the_results": {"notes": ["The Born charges, as means over directions and each element's atoms, are 1.18 for K, 3.23 for Pb and −1.86 for O. A line's dipole needn't follow from the mean Born charges, since their principal values run from 2.21 to 4.60 for Pb and from −2.72 to −1.29 for O.", "The remaining notes are on the crystal's structure and ground state.", "The crystal lies 29 meV per atom above another structure of this formula, a measured one (COD 1527292) in space group P6_3/mcm."]}, "run_times": {"this_property": ["r²SCAN DFPT Γ-point phonons, permittivity and Born charges with their ground state (12 atoms, 72 k-points, further k-points of its own for the field's response): 92 s on 4 vCPUs (AMD EPYC 9R45)."]}}